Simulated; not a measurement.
{"formula": "SrZnOTe", "space_group": "Cmc2_1", "property": "effective masses", "method": {"name": "r²SCAN without spin–orbit coupling or phonons, as the bare bands' conductivity masses, averaged over each edge's carriers at 300 K", "program": "The DFT code and BoltzTraP2 26.3.1", "known_error": "In our tests against HSE06 with spin–orbit coupling, r²SCAN's mean masses were 8% off for the electrons of 12 semiconductors and 13% off for the holes of nine, which were mostly too light."}, "notes": ["A carrier's mass is the harmonic mean over directions.", "The distance to the next band is the least at one k-point, among the states within 0.1 eV of the edge.", "Spin–orbit coupling on its heavy atoms can change the masses markedly.", "The remaining notes are on the crystal's structure and ground state.", "The gap of an oxide of Zn, Cd, In or tetravalent Sn in r²SCAN is often half the real one.", "With spin–orbit coupling a gap in r²SCAN is usually too narrow, so it needn't be nearer the real one than the gap without."], "caution": "The crystal's structure or ground state is in some doubt; see the notes after the results.", "structure": {"cell": {"a": 4.29, "b": 13.762, "c": 6.432}, "sites": [["Sr", "4a", 0, 0.1395, 0], ["Zn", "4a", 0, 0.4486, 0.129], ["O", "4a", 0, 0.4419, 0.4362], ["Te", "4a", 0, 0.1567, 0.5026]], "relaxed_in": "r²SCAN", "starting_structure": "a calculated one from the Open Quantum Materials Database"}, "values": {"electron_mass_mₑ": 0.24, "electron_masses_by_direction_mₑ": {"along a": 0.19, "along b": 0.23, "along c": 0.32}, "electron_density_of_states_mass_mₑ": 0.23, "effective_density_of_conduction_states_at_300_K_per_cm3": 2.8e+18, "conduction_bottom_at": "Γ", "distance_to_the_next_conduction_band_eV": 0.72, "hole_mass_mₑ": 0.47, "hole_masses_by_direction_mₑ": {"along a": 0.19, "along b": 1.6, "along c": 2.0}, "hole_density_of_states_mass_mₑ": 0.8, "effective_density_of_valence_states_at_300_K_per_cm3": 1.8e+19, "valence_top_at": "Γ", "distance_to_the_next_valence_band_eV": 0.2}, "ground_state": {"method": "r²SCAN", "program": "dft", "energy_above_hull_meV_per_atom": 47, "magnetic_order": "none"}, "notes_on_the_results": {"notes": ["The remaining notes are on the crystal's structure and ground state.", "Another structure of this formula, one from OQMD in space group P6_3mc, lies 35 meV per atom below the crystal."]}, "run_times": {"this_property": ["r²SCAN single point with band energies, 2 runs (8 atoms, 48 k-points): 21 s (bands at 136 k-points) and 22 s (bands at 70 k-points) on 4 vCPUs (AMD EPYC).", "r²SCAN single point with band energies, 4 runs (8 atoms, 48 k-points): from 10 s (bands at 156 k-points) to 14 s (bands at 320 k-points) on 16 vCPUs (AMD EPYC), summing to 49 s.", "BoltzTraP2, band interpolation and Boltzmann transport (8 atoms, 3 bands, 535 irreducible k-points): 22 s on 4 vCPUs (Intel Xeon).", "Together these used 17 vCPU-minutes."]}}